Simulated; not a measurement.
{"material": "P6₃/mmc C(0001) on Fm-3m Au(111)", "family": "joints between two conductors", "design": {"substrate": "Au", "film": "C P6_3/mmc", "fit": 1}, "method": "One abrupt interface between two stoichiometric slabs in vacuum, at 0 K, with the film strained to the substrate. Indices are on the axes of each space group's standard setting. Each crystal was relaxed beforehand in r²SCAN+rVV10 in VASP. The learned potential PET-MAD ranked its faces and endings, and with D3 chose the arrangement, and but for magnetic metals and some other magnets set the film's thinning and inner displacements and each slab's far face, which DFT holds as they are. r²SCAN+rVV10 in our DFT code (PAW, 480 eV, dipole correction) relaxed up to 6 Å on each side of the interface, and the same atoms of each slab alone, for up to three pairs of endings. The values are those of the pair with the highest work of separation less the cost of its two cuts, which is the potential's less what the bare slabs gain in DFT.", "check_against_measurements": {"summary": "The works were compared with published values for 30 pairs. The 6 pairs of solid elements, whose values rest on estimated surface energies, were 0.27 J/m² off (root mean square), but the 24 of a metal on a carbide, nitride or boride, mostly measured as liquid drops and then raised by 28% (the median by which the solid metals' calculated surface energies exceed their liquids' measured surface tensions), were 1.3 J/m² too high on average, and their differences hardly beat predicting none (1.15 against 1.26 J/m²). The work functions of 41 faces, nearly all of elements, were 0.31 eV off, and 0.11 eV too low on average. Works between other compounds, and the distance, are unchecked. About a fifth of the library was added after this comparison: most of its magnets, ordered alloys and semimetals, every crystal of over 24 atoms, and those with Pr, Nd or a noble gas.", "properties": {"work of separation": {"bar": "missed, with an error in a change of 1.18 J/m², against a bar of 0.45 and 1.44 for predicting no change", "least_change_taken_as_resolved": "1.45 J/m²"}, "contact potential": {"bar": "missed, with an error in a change of 0.41 eV, against a bar of 0.30 and 0.82 for predicting no change", "least_change_taken_as_resolved": "0.45 eV"}}}, "warnings": ["Nothing tests how far the two crystals would react in time, or whether this interface could be grown. Other faces, endings or oxygen contents can give very different values."], "caution": "Some of these results are doubtful; see the notes after them.", "substrate": {"formula": "Au", "space_group": "Fm-3m", "lattice_lengths_A": [4.112, 4.112, 4.112], "face": "(111)", "cells_in_the_ending": 1, "outer_planes_before_relaxing": "Au, Au at 2.4 Å", "bare_work_function_eV": 5.26}, "film": {"formula": "C", "space_group": "P6_3/mmc", "lattice_lengths_A": [2.456, 2.456, 6.64], "face": "(0001)", "cells_in_the_ending": 1, "outer_planes_before_relaxing": "C₂, C₂ at 3.3 Å", "note": "The lattice lengths are the unstrained crystal's, and the bare levels the strained film's.", "bare_work_function_eV": 4.51}, "fit": "4 cells of C(0001) on 3 of Au(111), with [2-1-10] along [1-21], in 22.0 Å² and 47 atoms; the film is strained by +2.5% and +2.5% in the plane and +0.4% along its normal", "values": {"work_of_separation_J_per_m2": 0.51, "shortest_distance_across_A": 3.43, "contact_potential_eV": -0.75}, "standard_errors": {"contact_potential_eV": 0.06}, "definitions": {"work_of_separation_J_per_m2": "The energy to part the interface into two relaxed slabs, with the film still strained.", "shortest_distance_across_A": "The shortest distance between an atom of the substrate and one of the film.", "contact_potential_eV": "The film's work function less the substrate's, on the bare faces that join.", "standard_errors": "Rough allowances for tied endings, a field in a slab, charge in r²SCAN's bands or a semimetal's gap on the k-mesh. They aren't statistical, and leave out the method's own error."}, "search": ["the learned potential PET-MAD, with D3's dispersion, relaxed 32 placings, and has a work of separation of 0.29 J/m² for this one", "C ends, before relaxing and in one cell of its face, in C₂, C₂ at 3.3 Å"], "other_endings": [], "bonding": "shortest distance across 3.43 Å (C–Au, the film's atom first); contacts within 1.17 times their covalent radii and 0.7 Å of both atoms' shortest: none", "structure": {"cell_A": [[0.0, 5.036, 0.0], [-4.361, -2.518, 0.0], [0.0, 0.0, 38.4]], "symbols": "Au Au Au Au Au Au Au Au Au Au Au Au Au Au Au C C C C C C C C C C C C C C C C C C C C C C C C C C C C C C C C", "substrate_atoms": 15, "positions_from_the_learned_potential_A": [[-2.91, 1.68, 7.41], [-2.91, -0.0, 9.84], [-1.45, 0.84, 12.21], [-2.91, 1.68, 14.59], [-2.9, -0.01, 17.0], [-4.36, -0.84, 7.41], [-4.36, 2.51, 9.84], [-2.91, 3.36, 12.21], [-4.36, -0.84, 14.59], [-4.35, 2.51, 17.0], [-1.45, 4.19, 7.41], [-1.45, 2.51, 9.84], [0.0, 3.36, 12.21], [-1.45, 4.19, 14.59], [-1.45, 2.51, 17.0], [-3.58, 1.08, 30.99], [-2.85, 2.34, 30.99], [-3.57, 1.1, 27.44], [-2.12, 1.1, 27.44], [-3.59, 1.15, 23.91], [-2.86, 2.41, 23.91], [-3.62, 1.23, 20.4], [-2.17, 1.23, 20.4], [-3.58, -1.44, 30.99], [-2.85, -0.18, 30.99], [-3.57, -1.42, 27.44], [-2.12, 3.61, 27.44], [-3.59, -1.36, 23.91], [-2.86, -0.1, 23.91], [-3.62, -1.29, 20.4], [-2.17, 3.75, 20.41], [-1.4, 2.34, 30.99], [-0.67, 3.6, 30.99], [-1.39, 2.35, 27.44], [-4.3, -0.16, 27.44], [-1.4, 2.41, 23.91], [-0.68, 3.67, 23.91], [-1.44, 2.49, 20.41], [-4.35, -0.03, 20.41], [-1.4, -0.18, 30.99], [-0.67, 1.08, 30.99], [-1.39, -0.16, 27.44], [-4.3, 2.35, 27.44], [-1.4, -0.1, 23.91], [-0.68, 1.15, 23.91], [-1.44, -0.03, 20.41], [-4.35, 2.49, 20.4]], "relaxed_positions_A": [[-2.91, 1.68, 7.41], [-2.91, -0.0, 9.84], [-1.45, 0.84, 12.21], [-2.88, 1.67, 14.57], [-2.85, -0.03, 16.96], [-4.36, -0.84, 7.41], [-4.36, 2.51, 9.84], [-2.91, 3.36, 12.21], [-4.33, -0.85, 14.57], [-4.31, 2.49, 16.97], [-1.45, 4.19, 7.41], [-1.45, 2.51, 9.84], [0.0, 3.36, 12.21], [-1.43, 4.18, 14.57], [-1.4, 2.49, 16.97], [-3.58, 1.14, 30.79], [-2.85, 2.4, 30.79], [-3.57, 1.16, 27.24], [-2.11, 1.16, 27.24], [-3.59, 1.15, 23.85], [-2.86, 2.41, 23.85], [-3.62, 1.22, 20.4], [-2.17, 1.22, 20.4], [-3.58, -1.38, 30.79], [-2.85, -0.12, 30.79], [-3.57, -1.36, 27.24], [-2.11, 3.67, 27.24], [-3.59, -1.37, 23.85], [-2.86, -0.11, 23.85], [-3.62, -1.3, 20.4], [-2.17, 3.74, 20.4], [-1.39, 2.4, 30.79], [-0.67, 3.66, 30.79], [-1.39, 2.41, 27.24], [-4.29, -0.1, 27.24], [-1.41, 2.41, 23.85], [-0.68, 3.67, 23.85], [-1.44, 2.48, 20.4], [-4.35, -0.03, 20.4], [-1.39, -0.12, 30.79], [-0.67, 1.14, 30.79], [-1.39, -0.1, 27.24], [-4.29, 2.41, 27.24], [-1.41, -0.11, 23.85], [-0.68, 1.15, 23.85], [-1.44, -0.04, 20.4], [-4.35, 2.48, 20.4]], "largest_force_eV_per_A": 0.011}, "notes_on_the_results": {"warnings": ["C has few states at its Fermi level, which its faces, strain or doping can therefore move, and it's calculated without spin–orbit coupling. On this k-mesh its slab shows a gap of 0.13 eV, within which that level is unsure, and the standard errors allow half of it."]}, "run_times": ["structure search with the learned potential PET-MAD and D3 (47 atoms): 129 s on 16 vCPUs (Intel Xeon).", "r²SCAN+rVV10 relaxation of a slab in our DFT code, 3 runs (15 to 47 atoms): 23 to 66 s each on 16 vCPUs (AMD EPYC).", "r²SCAN+rVV10 single point of a slab in our DFT code, 3 runs (15 to 47 atoms): 38 to 223 s each on 16 vCPUs (AMD EPYC, Intel Xeon)."]}